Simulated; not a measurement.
{"formula": "Rb3LaF6", "space_group": "C2/m", "property": "relaxed structure and formation energy", "method": {"name": "r²SCAN", "program": "dft", "known_error": "On oxides and halides in our tests, it missed measured formation enthalpies by 0.07 eV per atom and volumes by 1% on average. Its competing phases and elements may have used any of our builds. Put on one zero, their energies agreed within 0.13 meV per atom in nine of ten, but about one magnetic run in fifty ended in another state."}, "notes": ["A learned potential took the relaxation's first steps, and DFT finished it. No distortion of lower symmetry was looked for, except any that an order of spins or orbitals brings, so the crystal may be unstable against one.", "The hull is built from a list of measured and predicted phases of these elements, in the same method. Most of those were relaxed by a learned potential and then loosely by DFT, which in a few left the potential's cell as it was.", "A label such as Rb1 counts that element's sites, in the structure's order.", "The formation energy is relative to bcc Rb, double hcp La and F₂ molecules.", "The gap of a halide in r²SCAN is typically 25 to 35% too narrow, by our tests."], "structure": {"cell": {"a": 11.75, "b": 6.83, "c": 6.876, "beta": 124.61}, "sites": [["Rb", "2a", 0, 0, 0], ["Rb", "4i", 0.2479, 0, 0.7198], ["La", "2d", 0, 0.5, 0.5], ["F", "4i", 0.2792, 0, 0.1503], ["F", "8j", 0.0754, 0.2653, 0.3516]], "relaxed_in": "r²SCAN", "before_relaxation": {"source": "a calculated one from the Alexandria database", "space_group": "C2/m", "cell": {"a": 11.946, "b": 6.936, "c": 6.904, "beta": 124.72}, "sites": [["Rb", "2a", 0, 0, 0], ["Rb", "4i", 0.2482, 0, 0.7174], ["La", "2d", 0, 0.5, 0.5], ["F", "4i", 0.2812, 0, 0.1536], ["F", "8j", 0.0729, 0.2679, 0.3502]]}}, "values": {"formation_energy_eV_per_atom": -3.497, "energy_above_hull_meV_per_atom": 55, "cohesive_energy_eV_per_atom": 4.64, "band_gap_eV": 6.57, "gap_is_direct": true, "least_direct_gap_eV": 6.57, "density_g_per_cm3": 3.72, "volume_Å3_per_atom": 22.71, "magnetic_order": "none", "dimensions_of_bonding": 3, "is_polar": false, "nearest_neighbours_Å": {"La–F": 2.33, "Rb–F": 2.74}, "neighbours": {"Rb1": "6 F (4 at 2.74 and 2 at 2.82 Å) [RbF₆ octahedron, angles 83 to 97°]", "Rb2": "7 F (5 at 2.77 to 2.88 and 2 at 3.59 Å) [2 more F at 3.98 Å]", "La": "6 F at 2.33 Å [LaF₆ octahedron, angles 87 to 93°]", "F1": "1 La at 2.33 Å and 4 Rb (1 at 2.77, 1 at 2.82 and 2 at 3.59 Å)", "F2": "1 La at 2.33 Å and 3 Rb (1 at 2.74, 1 at 2.82 and 1 at 2.88 Å)"}, "lowest_mixture_of_other_formulas": [{"formula": "RbLaF4", "space_group": "Pnma", "share_of_atoms": 0.6, "formation_energy_eV_per_atom": -4.007, "structure_is_from": "the Materials Project"}, {"formula": "RbF", "space_group": "Fm-3m", "share_of_atoms": 0.4, "formation_energy_eV_per_atom": -2.87, "structure_is_from": "the Materials Project"}], "energy_above_that_mixture_meV_per_atom": 55}, "notes_on_the_results": {"notes": ["Another structure of this formula, one from Alexandria in space group P2_1/c, lies 11 meV per atom below the crystal. That structure has a formation energy of −3.508 eV per atom and 22.3 Å³ per atom, and is listed with 20 atoms in its primitive cell. On its own mesh of k-points, that structure's gap is 6.8 eV in r²SCAN.", "No moments survive from a start with parallel spins.", "The band gap is direct, at Γ. The valence bands are as high at the zone-boundary point k = (1, 0, 0), to within 0.01 eV. Here k is in the reciprocal axes of the conventional cell."]}, "run_times": {"relaxation_and_ground_state": ["The learned potential PET-MAD, first guess at the structure, which DFT may not use (10 atoms): 13 s on 4 vCPUs (AMD EPYC).", "r²SCAN single point, 2 runs (10 atoms): 14 s (192 k-points) and 18 s (48 k-points, spin-polarised) on 4 vCPUs.", "r²SCAN relaxation (10 atoms, 48 k-points, 5 steps): 20 s on 4 vCPUs (Intel Xeon).", "r²SCAN single point with band energies, 2 runs (10 atoms, 48 k-points): 9 s (bands at 18 k-points) and 22 s (bands at 68 k-points) on 4 vCPUs.", "Together these used 6.4 vCPU-minutes."]}}